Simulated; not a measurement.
{"formula": "MgCu8In3", "space_group": "P3m1", "property": "relaxed structure and formation energy", "method": {"name": "r²SCAN", "program": "dft", "known_error": "On alloys and other crystals with few anions or none in our tests, it missed measured formation enthalpies by 0.05 eV per atom and volumes by 1.5% on average. Its competing phases and elements may have used any of our builds. Put on one zero, their energies agreed within 0.13 meV per atom in nine of ten, but about one magnetic run in fifty ended in another state."}, "notes": ["A learned potential took the relaxation's first steps, and DFT finished it. No distortion of lower symmetry was looked for, except any that an order of spins or orbitals brings, so the crystal may be unstable against one.", "The hull is built from a list of measured and predicted phases of these elements, in the same method. Most of those were relaxed by a learned potential and then loosely by DFT, which in a few left the potential's cell as it was.", "In our tests the cohesive energies of 22 transition metals missed by 0.4 eV per atom on average, and a compound carries its elements' errors in proportion.", "The states at the Fermi level are averaged over about 0.1 eV.", "A label such as Cu1 counts that element's sites, in the structure's order.", "The formation energy is relative to hcp Mg, fcc Cu and tetragonal In."], "structure": {"cell": {"a": 5.037, "c": 7.864}, "sites": [["Mg", "1a", 0, 0, 0], ["Cu", "1b", "1/3", "2/3", 0.0592], ["Cu", "1b", "1/3", "2/3", 0.5589], ["Cu", "3d", 0.1636, 0.8364, 0.3084], ["Cu", "3d", 0.5018, 0.4982, 0.8092], ["In", "1a", 0, 0, 0.6247], ["In", "1c", "2/3", "1/3", 0.1137], ["In", "1c", "2/3", "1/3", 0.4968]], "relaxed_in": "r²SCAN", "before_relaxation": {"source": "a calculated one from the Alexandria database", "space_group": "P3m1", "cell": {"a": 5.061, "c": 8.112}, "sites": [["Mg", "1a", 0, 0, 0], ["Cu", "1b", "1/3", "2/3", 0.0599], ["Cu", "1b", "1/3", "2/3", 0.5586], ["Cu", "3d", 0.1642, 0.8358, 0.3077], ["Cu", "3d", 0.5012, 0.4988, 0.8104], ["In", "1a", 0, 0, 0.6289], ["In", "1c", "2/3", "1/3", 0.1125], ["In", "1c", "2/3", "1/3", 0.4957]]}}, "values": {"formation_energy_eV_per_atom": -0.074, "energy_above_hull_meV_per_atom": 7, "cohesive_energy_eV_per_atom": 3.41, "band_gap_eV": 0.0, "states_at_fermi_level_per_eV_per_atom": 0.24, "unenhanced_sommerfeld_coefficient_mJ_per_K2_per_mol_of_atoms": 0.57, "density_g_per_cm3": 8.43, "volume_Å3_per_atom": 14.4, "magnetic_order": "none", "dimensions_of_bonding": 3, "is_polar": true, "nearest_neighbours_Å": {"Cu–Cu": 2.45, "Cu–In": 2.79, "Mg–Cu": 2.81}, "neighbours": {"Mg": "12 Cu (3 at 2.81, 6 at 2.93 and 3 at 2.95 Å) and 4 In (1 at 2.95 and 3 at 3.04 Å)", "Cu1": "6 Cu (3 at 2.45 and 3 at 2.46 Å), 3 In at 2.94 Å and 3 Mg at 2.95 Å [icosahedron]", "Cu2": "6 Cu at 2.46 Å and 6 In at 2.95 Å [icosahedron]", "Cu3": "6 Cu (2 at 2.46, 2 at 2.47 and 2 at 2.56 Å), 1 Mg at 2.81 Å and 5 In (1 at 2.87, 2 at 2.92 and 2 at 2.95 Å) [icosahedron]", "Cu4": "6 Cu at 2.45 to 2.55 Å, 4 In (1 at 2.79, 1 at 2.85 and 2 at 2.91 Å) and 2 Mg at 2.93 Å [icosahedron]", "In1": "12 Cu (3 at 2.87, 6 at 2.91 and 3 at 2.95 Å), 1 Mg at 2.95 Å and 3 In at 3.08 Å", "In2": "12 Cu (3 at 2.79, 3 at 2.94 and 6 at 2.95 Å), 1 In at 3.01 Å and 3 Mg at 3.04 Å", "In3": "12 Cu (3 at 2.85, 6 at 2.92 and 3 at 2.95 Å) and 4 In (1 at 3.01 and 3 at 3.08 Å)"}, "lowest_mixture_of_other_formulas": [{"formula": "MgCu4In", "space_group": "F-43m", "share_of_atoms": 0.5, "formation_energy_eV_per_atom": -0.121, "structure_is_from": "the Materials Project"}, {"formula": "Cu7In3", "space_group": "P-1", "share_of_atoms": 0.351, "formation_energy_eV_per_atom": -0.038, "structure_is_from": "the Materials Project"}, {"formula": "Cu10In7", "space_group": "C2/m", "share_of_atoms": 0.149, "formation_energy_eV_per_atom": -0.051, "structure_is_from": "the Materials Project"}], "energy_above_that_mixture_meV_per_atom": 7}, "notes_on_the_results": {"notes": ["Another structure of this formula, one from Alexandria in space group R3m, lies 2 meV per atom below the crystal, which counts as a tie, and has nearly the same volume.", "No lower state came from starting with parallel spins."]}, "run_times": {"relaxation_and_ground_state": ["The learned potential PET-MAD, first guess at the structure, which DFT may not use (12 atoms): 16 s on 4 vCPUs (AMD EPYC).", "r²SCAN single point, 5 runs (12 atoms): from 21 s (75 k-points, spin-polarised) to 60 s (700 k-points) on 4 vCPUs (Intel Xeon), summing to 3.0 min.", "r²SCAN relaxation, 2 runs (12 atoms, 5 steps): 8 s (288 k-points) and 29 s (700 k-points) on 16 vCPUs.", "r²SCAN single point with band energies (12 atoms, 288 k-points, bands at 192 k-points): 11 s on 16 vCPUs (AMD EPYC).", "Together these used 26 vCPU-minutes."]}}